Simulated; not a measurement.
{"material": "amorphous Ta₆₇Hf₃₃ oxide", "nominal_atomic_percent": {"Hf": 9.9, "O": 70.01, "Ta": 20.09}, "how_its_cells_were_made": "The learned potential PET-MAD-S 1.6 cooled 6 melts of about 100 atoms (starting temperature 4500 K) at 98 to 99 K/ps, with its pressure corrected to DFT's, to 45% of their starting temperature, and then to 300 K in a few ps. VASP, in r²SCAN+rVV10 without spin, then relaxed each glass's atoms and volume at 0 K. Springs kept the hot anions from pairing. So fast a quench leaves more disorder than a real glass has, and the composition may really crystallise or unmix.", "cell": "Number 5 of 6. One cell's values scatter about the glass's.", "atoms_in_the_cell": {"Hf": 10, "O": 70, "Ta": 20}, "structure": {"method": "A learned potential's quench, last relaxed in r²SCAN+rVV10 by our DFT code.", "cubic_cell_side_angstrom": 11.157, "positions_angstrom": {"Hf": [[8.28, 7.44, 6.78], [6.11, 4.87, 9.23], [7.38, 5.97, 4.0], [1.58, 0.54, 1.37], [10.42, 0.38, 4.5], [6.16, 2.43, 0.55], [7.83, 5.93, 0.62], [4.96, 10.79, 1.94], [10.68, 7.89, 4.07], [1.85, 5.74, 4.19]], "O": [[2.19, 2.49, 1.61], [3.85, 9.49, 0.63], [9.8, 6.07, 0.26], [7.1, 1.65, 10.06], [4.06, 0.54, 8.66], [9.96, 9.0, 11.12], [0.46, 4.09, 4.68], [0.74, 1.55, 5.11], [2.26, 6.62, 7.91], [0.72, 4.53, 7.35], [7.5, 7.98, 0.25], [6.25, 7.8, 7.64], [7.98, 2.41, 1.33], [0.12, 10.53, 8.9], [6.74, 4.38, 11.15], [9.99, 0.04, 6.54], [11.1, 0.56, 2.54], [5.54, 10.29, 5.01], [10.5, 3.58, 1.53], [8.94, 7.16, 4.84], [0.05, 7.13, 9.13], [6.38, 6.27, 2.12], [8.02, 9.48, 6.42], [7.19, 5.83, 6.19], [4.91, 0.62, 0.12], [1.04, 1.75, 7.71], [6.43, 7.74, 4.48], [10.32, 8.24, 6.96], [3.8, 6.78, 1.2], [8.95, 0.03, 1.07], [1.6, 7.68, 3.37], [4.79, 3.79, 1.55], [5.13, 6.74, 9.64], [8.52, 10.88, 8.87], [2.02, 2.57, 9.81], [1.39, 7.35, 0.61], [7.58, 6.16, 9.64], [9.5, 5.72, 7.24], [9.68, 2.3, 3.5], [5.56, 4.94, 4.17], [8.52, 8.39, 8.7], [4.91, 3.24, 9.82], [8.6, 5.3, 2.46], [3.23, 0.57, 2.67], [3.93, 2.71, 4.59], [7.65, 3.66, 8.37], [3.95, 8.08, 6.27], [2.95, 4.55, 2.96], [3.9, 6.85, 3.8], [3.1, 5.18, 5.64], [7.22, 1.07, 6.99], [11.1, 5.95, 3.13], [3.58, 8.82, 8.95], [5.48, 1.6, 2.37], [6.74, 9.89, 2.02], [5.88, 9.66, 9.86], [0.01, 1.37, 0.2], [9.63, 2.83, 6.6], [3.99, 9.26, 3.07], [2.15, 0.05, 10.52], [4.88, 5.32, 7.56], [6.45, 3.43, 6.09], [8.7, 4.4, 4.68], [9.99, 1.93, 9.2], [3.69, 2.97, 7.17], [1.47, 9.71, 1.65], [11.07, 9.72, 4.48], [9.36, 8.5, 2.57], [0.66, 6.78, 5.58], [8.33, 0.16, 4.27]], "Ta": [[0.61, 1.16, 9.52], [8.21, 1.58, 8.65], [8.44, 9.43, 1.29], [0.33, 2.89, 6.35], [4.59, 4.06, 5.77], [4.02, 7.14, 7.96], [2.59, 8.29, 1.85], [4.02, 10.3, 10.04], [10.9, 7.44, 10.91], [7.2, 10.92, 5.65], [0.28, 6.35, 7.38], [4.57, 5.6, 2.39], [4.77, 8.46, 4.64], [9.73, 1.77, 1.62], [8.14, 4.19, 6.53], [9.84, 9.92, 7.85], [6.79, 8.06, 9.46], [10.13, 4.29, 3.24], [3.69, 2.54, 2.7], [3.59, 2.32, 8.87]]}}, "density": {"method": "The volume that VASP's r²SCAN+rVV10 gave after the learned potential's quench.", "known_error": "It was 4% from the measured density (root mean square) in 45 oxide glasses and dense films.", "g_per_cm3": 7.8}, "thermal_conductivity": {"method": "Calculated by the harmonic theory of Allen and Feldman, in r²SCAN+rVV10 without spin, by our plane-wave PAW DFT code. That relaxed the cell's atoms again at its volume, to 0.003 eV/Å, and found its force constants by perturbation theory, at 500 eV and Γ. They were interpolated to 4×4×4 wavevectors, with the long-ranged forces of the Born charges. A mode's diffusivity sums its couplings to the others by the heat flux, and we gave that sum's delta function a Gaussian's standard deviation of 1.1 meV, which is four spacings of the lower half of the modes. The modes have Bose–Einstein statistics, and the structure is frozen at every temperature. Anharmonicity, the long free paths of sound waves, any electrons' heat and a film's interfaces are left out.", "known_error": "It usually reads low, and it failed its check on films. For about 55 bulk oxide glasses at room temperature, it gave a median 0.8 of the measured value, and 0.65 to 1.1 for eight in ten. About a quarter of those were measured as diffusivities, which we multiplied by our own heat capacities. For 19 oxide and nitride films the median was 0.8 too, but that range was 0.5 to 1.6, and it predicted the changes between one laboratory's films no better than assuming none. In–Zn and In–Ga–Zn oxides read 0.45 to 0.75, and no oxide of Hf or Zr could be checked. Other temperatures are nearly unchecked, and the cold values can be much lower still, as Si₃N₄'s was at 100 K.", "at_300_k_w_per_m_k": 0.674, "along_x_y_and_z_at_300_k_w_per_m_k": [0.669, 0.692, 0.662], "by_temperature_w_per_m_k": {"100 K": 0.348, "150 K": 0.467, "200 K": 0.557, "250 K": 0.624, "300 K": 0.674, "400 K": 0.741, "500 K": 0.78, "600 K": 0.804}}, "dielectric_response": {"method": "Perturbation theory in r²SCAN+rVV10 by our DFT code, on a shifted 2×2×2 mesh, with the ions' part from the harmonic modes at Γ. One soft mode can dominate that part in a cell.", "known_error": "These weren't themselves checked against measurements. In 356 oxide cells both constants were a median 2% above those of a method in VASP, whose static constant erred by about 25% against measured oxides. That one was 1.6 to 1.8 times too high for five of nine films with much La or Zr, and only 0.4 to 0.6 of the four highest measured constants, those of Nb₂O₅, SrTa₂O₆, LaLuO₃ and a bismuth borate.", "electronic_dielectric_constant": 4.17, "static_dielectric_constant": 19.9, "mean_born_charges_e": {"Hf": 5.22, "O": -2.47, "Ta": 6.03}}, "run_times": ["r²SCAN+rVV10 relaxation, perturbation theory with a field and Allen–Feldman sums in our DFT code (100 atoms): 699 s on 16 vCPUs (AMD EPYC)."]}